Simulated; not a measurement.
{"formula": "RbF", "space_group": "Fm-3m", "property": "the optical frequencies, with the atoms that move in each", "method": {"name": "lattice dynamics at Γ, starting from the crystal as relaxed in B3LYP", "program": "our DFT code", "run_in": "B3LYP", "as_run": ["Our DFT code calculated the vibrations at Γ by perturbation theory in B3LYP, for the relaxed crystal."], "in_general": "The harmonic frequencies at the zone centre of the primitive cell are calculated in the ground state's own method and magnetic order, for a metal or an insulator. They leave out the longitudinal shift, anharmonicity and the rest of the zone, so they can't show that a crystal is stable. Against 15 or more crystals' measurements, r²SCAN's and HSE06's highest frequency was typically 2 or 3% off, more if soft. Our DFT code gives the force constants, or VASP the forces on displaced atoms, from which our own scripts take them. The scripts impose the crystal's symmetry and the acoustic sum rule, and find the modes."}, "notes": ["Our DFT code calculated the vibrations at Γ by perturbation theory in B3LYP, for the relaxed crystal."], "structure": {"cell": {"a": 5.736}, "sites": [["Rb", "4a", 0, 0, 0], ["F", "4b", 0.5, 0.5, 0.5]], "relaxed_in": "B3LYP", "starting_structure": "a measured one from the Crystallography Open Database"}, "values": {"lowest_optical_vibration_at_Γ_in_cm⁻¹": 138, "highest_vibration_at_Γ_without_the_longitudinal_shift_in_cm⁻¹": 138}, "notes_on_the_results": {"notes": ["Optical vibrations at Γ in cm⁻¹: 138 (×3). Its kinetic energy is 82% F and 18% Rb. In a polar crystal these are the transverse frequencies.", "Each element's frequency in cm⁻¹, if one of its atoms moved in every primitive cell, all in step, with the other atoms held, as a root mean square over sites and directions: Rb 59 and F 125. The root mean square of all the frequencies at Γ, with the three acoustic ones as zero, is 97 cm⁻¹."]}, "run_times": {"this_calculation": ["Our DFT code, B3LYP DFPT Γ-point phonons with their ground state (2 atoms, 6×6×6 k-mesh): 10 s on 16 vCPUs (Intel Xeon)."]}}